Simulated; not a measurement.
{"formula": "Ir4Zn2GaGe", "space_group": "P4/mmm", "property": "optical response and colour of a metal", "method": {"name": "r²SCAN", "program": "dft", "known_error": "In our tests on 21 metals, its reflectance near 633 nm missed the measured one by 4 percentage points in the median, but by 19 to 28 in copper, TiN and AuAl₂, and in an earlier test by 38 in VN."}, "notes": ["The spectrum is that of independent particles, without local fields or spin–orbit coupling. The free electrons' damping isn't calculated, but taken as 0.1 eV. The transitions between bands are smeared by 0.1 eV, and their lifetimes, which would smooth peaks and dips, are left out.", "A reflectance is a flat surface's at normal incidence, and the colour is that of its mirror reflection in daylight. They and ε are means over polarisations. The film is free-standing and has that mean ε, and the sunlight is AM1.5G. The sphere is far smaller than the wavelength, and a value for a range is a mean over photon energy.", "The lowest plasmon is taken as the first energy at which ε₁ rises through zero with an ε₂ under 2, or under 5 if that zero is sharp. The strongest peak of energy loss can lie far higher. Over 8 eV ε₁ often grazes zero, so the plasmon can be many eV wide, and another zero could have counted. Its energy hasn't been tested against measurement."], "structure": {"cell": {"a": 4.256, "c": 6.027}, "sites": [["Ir", "4i", 0, 0.5, 0.2471], ["Zn", "1a", 0, 0, 0], ["Zn", "1d", 0.5, 0.5, 0.5], ["Ga", "1b", 0, 0, 0.5], ["Ge", "1c", 0.5, 0.5, 0]], "relaxed_in": "r²SCAN", "starting_structure": "a calculated one from the Open Quantum Materials Database"}, "values": {"unscreened_plasma_energy_of_free_electrons_eV": 5.66, "least_unscreened_plasma_energy_over_polarisations_eV": 5.61, "polarisation_of_plasmon_and_onset": "none, as they are those of the mean ε", "lowest_plasmon_eV": 19.91, "interband_onset_eV": null, "reflectance_percent": {"450 nm": 48, "550 nm": 47, "633 nm": 48, "650 nm": 49}, "permittivity_at_633_nm": {"ε1": 3.1, "ε2": 17}, "interband_ε2": {"0.5 eV": 12, "0.75 eV": 15, "1 eV": 17, "1.25 eV": 19, "1.5 eV": 19, "2 eV": 17, "3 eV": 13, "5 eV": 7.7}, "colour_CIELAB": {"L*": 74, "a*": 1, "b*": 0, "C*": 1}, "sunlight_absorbed_by_an_opaque_piece_percent": 46, "daylight_through_a_10_nm_film_percent": 27, "width_of_hyperbolic_range_eV": 0.0, "absorption_of_a_small_sphere_in_water_um2_per_um3": {"400 to 700 nm": 14, "700 to 1350 nm": 6.9}, "mean_interband_ε2_from_800_to_2500_nm": 17}, "ground_state": {"method": "r²SCAN", "program": "dft", "energy_above_hull_meV_per_atom": 19, "magnetic_order": "none"}, "notes_on_the_results": {"notes": ["The free electrons' plasma energy is 5.66 eV (5.7 across c and 5.6 along c). The mean ε₁ first rises through zero at 1.26 eV, but with an ε₂ of 21 that is too damped to count as a plasmon. The lowest zero that is sharp, or has little loss, is the plasmon at 19.91 eV.", "Up to 8 eV, the mean ε₂ of the transitions between bands has local peaks of 20 at 1.3 eV and 11 at 6.9 eV. It is already over 1 at 0.3 eV, the lowest energy that is looked at, so no onset is given. A clear window, in which it stays under 1 just above the plasmon, is looked for only where the plasmon lies under 5 eV.", "The absorption of a small sphere of it in water has no strong, clear peak between 0.5 and 5 eV, but rises to 49 μm² per μm³ by 5 eV. The sphere's plasmon needs ε₁ near −3.5 and a small ε₂.", "From 7.10 eV to 7.40 eV, ε₁ is negative for one polarisation and positive for another, and that is the widest of several such stretches. But to count as hyperbolic it has to be larger in size than ε₂ in both, and no such range is 0.05 eV wide. Within that stretch it comes nearest at 7.29 eV, where ε is 0.72 + 11i across c and −0.66 + 10i along c."]}, "run_times": {"this_property": ["r²SCAN single point with independent-particle optics (8 atoms, 490 k-points, 245-point k-mesh for the optics, 115 bands, k·p interpolation between the k-points): 87 s on 4 vCPUs (AMD EPYC)."]}}